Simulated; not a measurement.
{"material": "amorphous Hf₅₅Ta₃₄Y₁₁ oxide", "nominal_atomic_percent": {"Hf": 17.66, "O": 67.9, "Ta": 10.91, "Y": 3.53}, "how_its_cells_were_made": "The learned potential PET-MAD-S 1.6 cooled 6 melts of about 98 atoms (starting temperature 4300 to 4500 K) at 95 to 99 K/ps, with its pressure corrected to DFT's, to 45% of their starting temperature, and then to 300 K in a few ps. VASP, in r²SCAN+rVV10 without spin, then relaxed each glass's atoms and volume at 0 K. Springs kept the hot anions from pairing. So fast a quench leaves more disorder than a real glass has, and the composition may really crystallise or unmix.", "cells": 6, "density": {"method": "The volume that VASP's r²SCAN+rVV10 gave after the learned potential's quench.", "known_error": "It was 4% from the measured density (root mean square) in 45 oxide glasses and dense films.", "g_per_cm3": 8.62}, "thermal_conductivity": {"method": "Calculated by the harmonic theory of Allen and Feldman, in r²SCAN+rVV10 without spin, by our plane-wave PAW DFT code. That relaxed each cell's atoms again at its volume, to 0.003 eV/Å, and found its force constants by perturbation theory, at 500 eV and Γ. They were interpolated to 4×4×4 wavevectors, with the long-ranged forces of the Born charges. A mode's diffusivity sums its couplings to the others by the heat flux, and we gave that sum's delta function a Gaussian's standard deviation of 1.1 to 1.2 meV, which is four spacings of the lower half of the modes. The modes have Bose–Einstein statistics, and the structure is frozen at every temperature. Anharmonicity, the long free paths of sound waves, any electrons' heat and a film's interfaces are left out.", "known_error": "It usually reads low, and it failed its check on films. For about 55 bulk oxide glasses at room temperature, it gave a median 0.8 of the measured value, and 0.65 to 1.1 for eight in ten. About a quarter of those were measured as diffusivities, which we multiplied by our own heat capacities. For 19 oxide and nitride films the median was 0.8 too, but that range was 0.5 to 1.6, and it predicted the changes between one laboratory's films no better than assuming none. In–Zn and In–Ga–Zn oxides read 0.45 to 0.75, and no oxide of Hf or Zr could be checked. Other temperatures are nearly unchecked, and the cold values can be much lower still, as Si₃N₄'s was at 100 K.", "numerical_tests": "In tests on three to fourteen oxide cells each, other k-points, a higher cutoff or HSE06 moved the value at 300 K by under 2%. Twice the atoms moved Al₂O₃'s by 2%, and SiO₂'s by −1 ± 8%. VASP's force constants, with our own sum, agreed within 3% in two cells.", "cautions": ["Some of these results are doubtful; see the notes after them."], "at_300_k_w_per_m_k": 0.811, "its_standard_error_over_the_cells": 0.01, "by_cell_at_300_k_w_per_m_k": {"1": 0.82, "2": 0.84, "3": 0.751, "4": 0.803, "5": 0.805, "6": 0.846}, "thermal_diffusivity_at_300_k_mm2_per_s": 0.328, "by_temperature_w_per_m_k": {"100 K": 0.401, "150 K": 0.551, "200 K": 0.665, "250 K": 0.75, "300 K": 0.811, "400 K": 0.889, "500 K": 0.933, "600 K": 0.959}, "notes_on_the_results": {"cautions": ["In cell 6, the Bragg reflections are near or over our limit for a glass, so there may be some crystalline order.", "In cell 4, some interpolated modes away from Γ are imaginary, and are left out."]}}, "minimum_thermal_conductivity": {"method": "Cahill and Pohl's formula, for comparison, with the speeds of sound from Voigt's averages of VASP's r²SCAN+rVV10 elastic constants. For those a learned potential proposed how the ions follow a strain.", "known_error": "For about 75 oxides and nitrides, the value at 300 K was a median 1.0 times the measured one, and 0.7 to 1.6 for eight in ten. Such cells' Young's moduli average about a fifth under the measured ones, so the speeds are probably a tenth low.", "longitudinal_and_transverse_speeds_km_per_s": [4.72, 2.48], "at_300_k_w_per_m_k": 0.9, "at_high_temperature_w_per_m_k": 0.99}, "thermodynamics": {"method": "Our harmonic sums over the same r²SCAN+rVV10 modes of our DFT code, at constant volume.", "known_error": "They weren't checked against measurements. They leave out anharmonicity, expansion, the glass transition and the configurational entropy.", "heat_capacity_j_per_g_k": {"100 K": 0.121, "150 K": 0.18, "200 K": 0.226, "250 K": 0.261, "300 K": 0.287, "400 K": 0.32, "500 K": 0.339, "600 K": 0.351}, "vibrational_entropy_at_300_k_j_per_k_and_mole_of_atoms": 20.1, "zero_point_energy_mev_per_atom": 69.0}, "vibrations": {"method": "Our sums over the same harmonic r²SCAN+rVV10 modes and Allen–Feldman diffusivities of our DFT code, with the cells pooled. A participation ratio is 1 where all atoms share a mode's energy equally.", "known_error": "They weren't checked against measurements. In four cells of various glasses, VASP's wavenumbers agreed within about 5 cm⁻¹ (root mean square). So small a cell describes the lowest band poorly, and overstates a localised mode's participation ratio.", "columns": ["per cent of the modes", "their mean diffusivity in mm²/s", "per cent of the conductivity at 300 K", "their mean participation ratio at Γ", "per cent of the infrared intensity at Γ, by the Born charges of every cell"], "by_wavenumber_per_cm": {"0 to 50": [1.8, 0.818, 6.0, 0.19, 0.2], "50 to 100": [8.2, 0.46, 15.2, 0.25, 0.7], "100 to 150": [9.6, 0.387, 14.7, 0.27, 1.4], "150 to 200": [9.2, 0.328, 11.6, 0.34, 3.2], "200 to 250": [8.4, 0.251, 7.8, 0.36, 6.5], "250 to 300": [7.3, 0.27, 7.0, 0.35, 10.3], "300 to 350": [6.6, 0.293, 6.4, 0.35, 11.8], "350 to 400": [6.5, 0.301, 6.1, 0.33, 11.4], "400 to 450": [6.7, 0.293, 5.7, 0.33, 12.4], "450 to 500": [6.5, 0.277, 4.8, 0.29, 9.6], "500 to 550": [5.7, 0.274, 3.9, 0.28, 8.1], "550 to 600": [5.1, 0.285, 3.2, 0.25, 7.6], "600 to 650": [4.7, 0.282, 2.7, 0.26, 5.7], "650 to 700": [3.7, 0.291, 1.9, 0.24, 4.2], "700 to 750": [2.7, 0.314, 1.4, 0.23, 2.1], "750 to 800": [2.8, 0.263, 1.1, 0.23, 1.7], "800 to 850": [2.4, 0.135, 0.4, 0.14, 0.9], "850 to 900": [1.2, 0.082, 0.1, 0.07, 1.0], "900 to 950": [0.7, 0.097, 0.1, 0.04, 1.0], "950 to 1000": [0.1, 0.004, 0.0, 0.05, 0.0]}}, "dielectric_response": {"method": "Perturbation theory in r²SCAN+rVV10 by our DFT code, on a shifted 2×2×2 mesh, with the ions' part from the harmonic modes at Γ. One soft mode can dominate that part in a cell, so these are medians over every cell.", "known_error": "These weren't themselves checked against measurements. In 356 oxide cells both constants were a median 2% above those of a method in VASP, whose static constant erred by about 25% against measured oxides. That one was 1.6 to 1.8 times too high for five of nine films with much La or Zr, and only 0.4 to 0.6 of the four highest measured constants, those of Nb₂O₅, SrTa₂O₆, LaLuO₃ and a bismuth borate.", "electronic_dielectric_constant": 4.41, "static_dielectric_constant": 20.1, "mean_born_charges_e": {"Hf": 5.1, "O": -2.49, "Ta": 5.91, "Y": 4.02}}, "run_times": ["r²SCAN+rVV10 relaxation, perturbation theory with a field and Allen–Feldman sums in our DFT code, 6 runs (96 to 100 atoms): 625 to 850 s each on 16 vCPUs (AMD EPYC)."]}